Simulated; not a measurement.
{"formula": "Mn3Sn2", "space_group": "Pnma", "property": "vacancy", "of": {"defect": "Mn vacancy", "site": ["Mn", "4c", 0.0892, 0.25, 0.1209], "charge": 0}, "method": {"name": "r²SCAN supercell, relaxed in a fixed cell", "program": "dft", "known_error": "In 25 pure metals the vacancy's energy was 0.3 eV from the measured one on average and up to 1.1 eV off; no alloy or metallic compound was checked, and of magnetic compounds only two oxides, whose O vacancies were 0.3 and 0.9 eV too high."}, "notes": ["It is in a ferromagnetic supercell of 60 atoms that repeats every 9.4 Å.", "In the compound the chemical potential of Mn is at most its element's, and wherever it is lower, the vacancy costs less by as much.", "An element's sites are numbered in the order in which the structure lists them.", "The values leave out spin–orbit coupling.", "The remaining notes are on the crystal's structure and ground state.", "r²SCAN can give a metal moments that are too large, or that the real one lacks, and can choose the wrong order.", "r²SCAN's large moments on Mn made several metals' volumes over 5% too large in our tests."], "caution": "The crystal's structure or ground state is in some doubt; see the notes after the results.", "structure": {"cell": {"a": 7.609, "b": 5.597, "c": 8.669}, "sites": [["Mn", "4c", 0.0892, 0.25, 0.1209], ["Mn", "8d", 0.2339, 0.5074, 0.8691], ["Sn", "4c", 0.4019, 0.25, 0.6408], ["Sn", "4c", 0.4388, 0.25, 0.0954]], "relaxed_in": "r²SCAN", "starting_structure": "a calculated one from the Materials Project"}, "values": {"formation_energy_with_its_atom_put_in_its_element_eV": 0.23, "the_same_with_no_atom_moved_eV": 0.39, "element_as": "antiferromagnetic δ-Mn (space group Im-3m, lower in r²SCAN than its usual form)", "change_of_net_moment_muB": -2.5}, "ground_state": {"method": "r²SCAN", "program": "dft", "energy_above_hull_meV_per_atom": 0, "magnetic_order": "ferromagnetic", "kind_of_order_is_decided_in_this_method": false}, "notes_on_the_results": {"notes": ["Of the sites that DFT relaxed, the cheapest is Mn1.", "Relaxing moves the nearest atoms: 5 Sn by 0.03 to 0.17 Å inwards; 6 Mn by 0.01 Å outwards on average.", "A learned potential (PET-OMat) gave DFT its first guesses, and found no other low minimum by pushing the atoms around this vacancy. Also relaxed: Mn2, 0.52 eV higher (its largest move is Sn's 0.10 Å). That comparison is only on the relaxation's coarser k-points.", "The remaining notes are on the crystal's structure and ground state.", "Learned potentials relaxed some other structures of this formula and put them higher, and DFT didn't calculate them, so one may still be lower.", "The magnetic order is undecided, since the lowest states are too close to rank with confidence."]}, "run_times": {"this_property": ["The learned potential PET-OMat, relaxations of a supercell with a vacancy (59 atoms, 2 defect positions): 23 s on 16 vCPUs (Intel Xeon).", "r²SCAN relaxation in a fixed cell, 3 runs (18 k-points, spin-polarised, 4 steps): from 3.6 min (59 atoms) to 4.2 min (60 atoms) on 16 vCPUs (AMD EPYC), summing to 11 min.", "r²SCAN single point, 3 runs (spin-polarised): from 2.8 min (59 atoms, 18 k-points) to 4.6 min (20 atoms, 420 k-points) on 16 vCPUs (AMD EPYC), summing to 10 min.", "r²SCAN single point (20 atoms, 54 k-points, spin-polarised): 53 s on 4 vCPUs (AMD EPYC).", "r²SCAN single point (59 atoms, 140 k-points, spin-polarised): 7.0 min on 32 vCPUs (AMD EPYC).", "Together these used 9.7 vCPU-hours.", "Its runs, timed or not, include those on the perfect crystal, but not any shared ones behind its element's energy."]}}